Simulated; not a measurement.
{"formula": "PtAg3Au4", "space_group": "I4/mmm", "property": "optical response and colour of a metal", "method": {"name": "r²SCAN", "program": "dft", "known_error": "In our tests on 21 metals, its reflectance near 633 nm missed the measured one by 4 percentage points in the median, but by 19 to 28 in copper, TiN and AuAl₂, and in an earlier test by 38 in VN."}, "notes": ["The spectrum is that of independent particles, without local fields or spin–orbit coupling. The free electrons' damping isn't calculated, but taken as 0.1 eV. The transitions between bands are smeared by 0.1 eV, and their lifetimes, which would smooth peaks and dips, are left out.", "A reflectance is a flat surface's at normal incidence, and the colour is that of its mirror reflection in daylight. They and ε are means over polarisations. The film is free-standing and has that mean ε, and the sunlight is AM1.5G. The sphere is far smaller than the wavelength, and a value for a range is a mean over photon energy.", "r²SCAN puts the filled d bands of Ag and Au too high, so any transitions from them begin too low, in a true metal by some tenths of an eV.", "The lowest plasmon is taken as the first energy at which ε₁ rises through zero with an ε₂ under 2, or under 5 if that zero is sharp."], "structure": {"cell": {"a": 4.126, "c": 16.054}, "sites": [["Pt", "2a", 0, 0, 0], ["Ag", "2b", 0, 0, 0.5], ["Ag", "4e", 0, 0, 0.2493], ["Au", "8g", 0, 0.5, 0.1232]], "relaxed_in": "r²SCAN", "starting_structure": "a calculated one from the Alexandria database"}, "values": {"unscreened_plasma_energy_of_free_electrons_eV": 6.99, "polarisation_of_plasmon_and_onset": "none, as they are those of the mean ε", "lowest_plasmon_eV": null, "interband_onset_eV": null, "reflectance_percent": {"450 nm": 51, "550 nm": 60, "633 nm": 67, "650 nm": 68}, "permittivity_at_633_nm": {"ε1": -9.9, "ε2": 11}, "interband_ε2": {"0.5 eV": 78, "0.75 eV": 20, "1 eV": 10, "1.25 eV": 7.6, "1.5 eV": 9.2, "2 eV": 10, "3 eV": 8.4, "5 eV": 5.0}, "plasmonic_quality_−ε1/ε2_at_633_nm": 0.89, "colour_CIELAB": {"L*": 82, "a*": 3, "b*": 9, "C*": 10}, "sunlight_absorbed_by_an_opaque_piece_percent": 28, "daylight_through_a_10_nm_film_percent": 38, "width_of_hyperbolic_range_eV": 0.0, "absorption_of_a_small_sphere_in_water_um2_per_um3": {"400 to 700 nm": 26, "700 to 1350 nm": 4.2}, "mean_interband_ε2_from_800_to_2500_nm": 18}, "ground_state": {"method": "r²SCAN", "program": "dft", "energy_above_hull_meV_per_atom": 18, "magnetic_order": "none"}, "notes_on_the_results": {"notes": ["The free electrons' plasma energy is 6.99 eV (7.0 across c and 7.1 along c). The mean ε₁ first rises through zero at 6.04 eV, but with an ε₂ of 3.7 that is too damped to count as a plasmon. With such a loss a zero counts only if its width is under a fifth of its energy, and this one's width is more than that energy. The mean ε has no plasmon up to 24 eV.", "Up to 8 eV, the mean ε₂ of the transitions between bands has a local peak of 12 at 1.8 eV. It is already over 1 at 0.3 eV, the lowest energy that is looked at, so no onset is given.", "At 633 nm, depending on the polarisation, it reflects 69% across c and 63% along c, a contrast of 6 points.", "The absorption of a small sphere of it in water has no strong, clear peak between 0.5 and 5 eV, but rises to 79 μm² per μm³ by 5 eV. The sphere's plasmon needs ε₁ near −3.5 and a small ε₂."]}, "run_times": {"this_property": ["r²SCAN single point with independent-particle optics (8 atoms, 512 k-points, 125 bands, k·p interpolation between the k-points): 86 s on 4 vCPUs (AMD EPYC)."]}}